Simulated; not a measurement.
{"reaction": "[MoO₂(OH)₂(H₂O)] + e⁻ ⇌ [MoO(OH)₄]⁻", "what": "Reduction of Mo(VI) with only water's ligands, at a net charge of 0, to Mo(V), with no proton", "about": "An equilibrium in water at 25 °C and infinite dilution, of the sort that decides what wet etches, cleans and polishes dissolve and keep in solution. A complex here has one central atom, and is given in its lowest form found, with whatever number of bound waters that has. Ions and ligands are crossed to fill series, so many of these species would really precipitate, polymerise or react further, or form too slowly to be seen, and none of that is considered.", "series": ["Reduction of M(VI) with only water's ligands, at a net charge of 0, to M(V), with no proton", "Reduction of Mo(VI) with only water's ligands, at a net charge of q, to Mo(V), with no proton"], "method": {"solvent": "There are two models of the water, both inside a continuum. The fuller one gives each solute 12 explicit outer waters, beyond any that are bound to its centre. The other has no outer waters. The continuum has no hydrogen bonds, and hydrates small or highly charged ions too weakly, so without outer waters a reaction that neutralises charge is often too favourable by many powers of ten.", "structures": "The learned potential OrbMol-v2, with a cheap continuum and corrections from DFT, searched the number of bound waters, the donors, the protons' places, the shape and the conformation. The lowest forms were then relaxed in B3LYP-D4 by PySCF, in C-PCM water with SMD's radii, with def2-SVP on H to F, def2-TZVP on heavier atoms (less the main groups' f functions), and diffuse functions on N, chalcogens and halogens. They were ranked by their free energy in ωB97M-V, the main method, less 8 kJ/mol for each bound water, which is our estimate of its gain from outer waters. The lowest was given outer waters, as were any close second and any likely form with one or two more bound waters, which may last only among outer ones. The lowest of those was then taken, by that method and the potential's vibrations, or by DFT's own where those were in doubt. It's used in every method. The model with no outer waters uses the form from which that cluster was begun, which needn't be its own lowest. Except under its clusters, a species is described below as it is with no outer waters.", "outer_waters": "The learned potential searched about 250 arrangements of the outer waters on that form, and B3LYP-D4 relaxed the whole of the likeliest cluster in which the solute keeps its protons and ligands. Its vibrations are from one-sided differences of DFT's forces, less the potential's estimate of their anharmonic error. A solute X has the chemical potential of X(H₂O)₁₂, less that of (H₂O)₁₂ at a twelfth of the liquid's concentration. One minimum so stands for the liquid's many arrangements. Bound waters may come off as it relaxes, which leaves more than 12 outer ones, and those further ones are subtracted at water's own chemical potential. The solute's conformation isn't searched again among the waters, so it may keep an inner hydrogen bond that they would really open. A free ligand, or an ion with only water's ligands, usually has the mean of two or three independent searches. Any CCSD(T) value with outer waters is ωB97M-V's, plus what CCSD(T) changes in the reaction without them, in which each proton is for this counted as H₃O⁺ less H₂O. There is none if a species has another form among the waters.", "free_energies": "All methods share the terms for nuclear motion: a rigid rotor with B3LYP-D4's unscaled harmonic vibrations, from differences of its forces, with Grimme's free-rotor entropy for modes under about 100 cm⁻¹. Small imaginary wavenumbers, which waters' nearly free turns often give, count as real. The terms include the spin's multiplicity and the symmetry number, which for a complex and its clusters is that of its donors on the nearest ideal polyhedron, halved if it's chiral and its ligand isn't. A linear complex has the whole molecule's, if that is larger. Other forms, conformers and orbital degeneracy aren't counted. Solutes are at 1 mol/L, and water is the pure liquid.", "stand_ins": "So it searched again, with a closed-shell element standing in for the centre, for the outer waters of [MoO₂(OH)₂(H₂O)], and for the forms and outer waters of [MoO(OH)₄]⁻. DFT relaxed both results with the real element, and the second was taken if it was clearly lower or a new form.", "energies": "Final energies are single points by PySCF, in the def2-TZVPD basis with density fitting, in SMD's continuum of water at 25 °C, with SMD18's radii for Br and I and at least 2 Å for each metal. Elements past Kr have def2's scalar-relativistic core potentials, and there is no other relativity, no spin–orbit coupling and no counterpoise correction. The second continuum is C-PCM, with 1.2 times the van der Waals radii (1.32 Å for H, and at least 2.4 Å for metals) and no surface tensions. The values in a vacuum are on the same structures. There most ions with two or more negative charges don't bind their last electrons, which only the basis holds in. Open shells are unrestricted. Several fillings of the centre's open shell were tried where its levels lie close.", "water": "With outer waters, a water molecule's chemical potential is the step from (H₂O)₁₂ to (H₂O)₁₃, by the means of about 16 searches of each. Without them, it's that of one molecule in the continuum, at 55.34 mol/L.", "protons": "With outer waters, the proton's chemical potential is calculated, as the step from (H₂O)₁₂ to H⁺(H₂O)₁₂. Without them it isn't calculated: its hydration free energy is −1112.5 kJ/mol, which Tissandier and colleagues derived from measurements (as given by Kelly, Cramer and Truhlar, J. Phys. Chem. B 111, 408).", "electrons": "The electron is at the standard hydrogen electrode, with H₂ gas at 1 bar calculated in the same method.", "properties": "Charges, spins and Wiberg's bond orders are of ωB97M-V's orbitals in SMD, in intrinsic atomic orbitals that are built on the free atoms' Hartree–Fock orbitals. The frontier levels are that calculation's too, where the lowest empty one is often a diffuse state, and the dipole is about the centre of mass.", "tests": "Of 464 species that were searched again with twice the starts, 13 came out over 14 kJ/mol lower with outer waters, which is 2.5 powers of ten in a constant, and 13 as much higher. The largest fall was 25 kJ/mol. Of 925 searches of outer waters on ions that had several, 1 ended over 25 kJ/mol above their middle one, or the lower of two. Such a stray is left out, but wouldn't be noticed in a complex with a ligand, which nearly always has only one. In 189 reactions with no outer waters, ωB97M-V/def2-QZVPPD was 2.9 kJ/mol from the main method on average (4.2% of their free energies' mean size). In 189 reactions with no outer waters, ωB97M-V by Psi4 was 0.9 kJ/mol from the main method on average (1.3% of their free energies' mean size).", "runs": "The runs below include those on rival forms, whose warnings needn't apply to the forms that are used."}, "results": [{"model": "with 12 outer waters", "equation": "[MoO₂(OH)₂(H₂O)] + e⁻ ⇌ [MoO(OH)₄]⁻", "known_error": "Against 76 potentials that were measured, or follow from measured constants, ωB97M-V's values with 12 outer waters were 0.20 V off on average (34% of their mean size), with a mean error of +0.12. The other methods' average misses were: PBE0-D3(BJ) 0.19, r²SCAN-D4 0.31, CCSD(T) 0.08 (on 12). Between like-charged cases that differ only in the ion or the ligand, the 104 changes were off by 35% of their measured mean size, and 96% of the 83 of 0.2 V or more had the right sign. Within one oxidation state, the 46 changes were off by 14% of their measured mean size, and 100% of the 35 of 0.2 V or more had the right sign. The check of ωB97M-V, whose marks were 0.3 V, 50% and 85%, was passed. For the 5 with this case's charges, the mean error was +0.05, with a standard deviation of 0.33. For the 47 with only water's ligands, the mean error was +0.14, with a standard deviation of 0.27. Too few have this ion to give an error for those.", "scatter": "Independent searches of one solute's outer waters scatter by about 6 kJ/mol, which here is a standard deviation of about 0.05 in the value.", "standard potential against the hydrogen electrode, in V": {"ωB97M-V": 0.14, "PBE0-D3(BJ)": 0.01, "r²SCAN-D4": -0.26}, "agreement": "The 3 methods differ in sign, and span 0.40, or 286% of ωB97M-V's value. They share the structures and the model of the water, whose errors aren't in that spread."}, {"model": "with no outer waters", "equation": "[MoO₂(OH)₂(H₂O)] + e⁻ ⇌ [MoO(OH)₄]⁻", "known_error": "Against 76 potentials that were measured, or follow from measured constants, ωB97M-V's values with no outer waters were 0.47 V off on average (83% of their mean size), with a mean error of +0.43. The other methods' average misses were: PBE0-D3(BJ) 0.36, r²SCAN-D4 0.27, LC-ωPBE-D3(BJ) 0.44, CCSD(T) 0.29 (on 12). Between like-charged cases that differ only in the ion or the ligand, the 104 changes were off by 29% of their measured mean size, and 99% of the 83 of 0.2 V or more had the right sign. Within one oxidation state, the 46 changes were off by 18% of their measured mean size, and 100% of the 35 of 0.2 V or more had the right sign. The check of ωB97M-V, whose marks were 0.3 V, 50% and 85%, was missed. For the 5 with this case's charges, the mean error was +0.32, with a standard deviation of 0.23. For the 47 with only water's ligands, the mean error was +0.43, with a standard deviation of 0.37. Too few have this ion to give an error for those.", "standard potential against the hydrogen electrode, in V": {"ωB97M-V": 0.09, "PBE0-D3(BJ)": -0.18, "r²SCAN-D4": -0.45, "LC-ωPBE-D3(BJ)": 0.03}, "agreement": "The 4 methods differ in sign, and span 0.54. They share the structures and the model of the water, whose errors aren't in that spread.", "in_another_continuum": {"ωB97M-V in C-PCM": 0.12}}], "free_energy's_parts_kJ_per_mol, with H₂ as the reductant": {"ωB97M-V energy in a vacuum": 1274.4, "ωB97M-V SMD solvation": -153.7, "the protons' cited hydration": -1112.5, "B3LYP-D4 nuclear motion, with spin and symmetry": -16.8, "total with no outer waters": -8.6, "ωB97M-V change to the model with outer waters": -4.9, "total with 12 outer waters": -13.6}, "species": [{"species": "[MoO₂(OH)₂(H₂O)]", "spin": "singlet", "coordination_number": 5, "shape": "distorted trigonal bipyramidal", "opposite_each_other": ["H₂O and O"], "bonds_to_the_centre": [{"donor": "O", "B3LYP-D4_lengths_Å": [1.7, 1.703], "ωB97M-V_bond_orders": [1.75, 1.68]}, {"donor": "OH", "B3LYP-D4_lengths_Å": [1.896, 1.897], "ωB97M-V_bond_orders": [0.8, 0.8]}, {"donor": "H₂O", "B3LYP-D4_lengths_Å": [2.483], "ωB97M-V_bond_orders": [0.14]}], "ωB97M-V_charges_e": {"Mo": 1.93, "O, on average": -0.63, "OH, on average": -0.39, "H₂O": 0.1}, "most_positive_proton": {"on": "O", "ωB97M-V_charge_e": 0.43, "B3LYP-D4_bond_length_Å": 0.971}, "ωB97M-V_levels_eV": {"highest filled": -11.196, "lowest empty": 0.038}, "ωB97M-V_dipole_D": 10.47, "ωB97M-V_SMD_solvation_energy_kJ_per_mol": -120.3, "B3LYP-D4_zero_point_energy_kJ_per_mol": 149.5, "symmetry_number": 1, "searched": {"relaxations by the learned potential": 264, "constitutions ranked by DFT": 19, "forms that DFT began to relax": 7}, "other_forms": [{"form": "[MoO₂(OH)₂]", "spin": "singlet", "shape": "tetrahedral", "donors": {"O": 2, "OH": 2}, "free_energy_above_it_with_no_outer_waters_kJ_per_mol": {"ωB97M-V": -6.1, "PBE0-D3(BJ)": -9.2, "r²SCAN-D4": -2.3, "LC-ωPBE-D3(BJ)": -9.4}}, {"form": "[MoO₂(OH)₂(H₂O)₂]", "spin": "singlet", "shape": "octahedral", "donors": {"O": 2, "OH": 2, "H₂O": 2}, "free_energy_above_it_with_no_outer_waters_kJ_per_mol": {"ωB97M-V": 10.7, "PBE0-D3(BJ)": 14.3, "r²SCAN-D4": 7.0, "LC-ωPBE-D3(BJ)": 12.9}}], "B3LYP-D4_harmonic_wavenumbers_cm⁻¹": "111 156 181 202 210 256 265 292 318 346 366 402 536 640 646 742 755 931 989 1578 3741 3752 3753 3829", "B3LYP-D4_atoms_Å": "Mo 0.000 0.000 0.000; O 0.804 1.392 0.551; O -1.638 0.189 0.939; O -1.426 -1.847 -0.848; O 0.931 -1.327 0.521; O 0.108 0.292 -1.870; H -2.225 -0.588 0.946; H -2.101 -1.608 -1.504; H -0.927 -2.577 -1.249; H -0.112 -0.449 -2.461", "forms_compared_with_outer_waters": {"about": "Each is from its own search, and as DFT left it. Their free energies are by ωB97M-V and the learned potential's vibrations, and are unsure by about 10 kJ/mol. ", "forms": [{"form": "[MoO₂(OH)₂(H₂O)]", "spin": "singlet", "shape": "trigonal bipyramidal", "donors": {"O": 2, "OH": 2, "H₂O": 1}, "free_energy_kJ_per_mol": 0}, {"form": "[MoO₂(OH)₂(H₂O)₂]", "spin": "singlet", "shape": "octahedral", "donors": {"O": 2, "OH": 2, "H₂O": 2}, "free_energy_kJ_per_mol": 9}]}, "its_clusters_with_outer_waters": [{"hydrogen_bonds_given_to_the_outer_waters": 4, "hydrogen_bonds_taken_from_them": 5, "ωB97M-V_charge_on_them_e": 0.09, "B3LYP-D4_bonds_to_the_centre_Å": {"O": [1.704, 1.709], "OH": [1.871, 1.904], "H₂O": [2.471]}, "ωB97M-V_chemical_potential_less_that_with_no_outer_waters_kJ_per_mol": 11.8}, {"hydrogen_bonds_given_to_the_outer_waters": 4, "hydrogen_bonds_taken_from_them": 5, "ωB97M-V_charge_on_them_e": 0.13, "B3LYP-D4_bonds_to_the_centre_Å": {"O": [1.706, 1.715], "OH": [1.875, 1.879], "H₂O": [2.465]}, "ωB97M-V_chemical_potential_less_that_with_no_outer_waters_kJ_per_mol": 10.9}], "the_first_cluster's_B3LYP-D4_atoms_Å": "Mo 0.000 0.000 0.000; O -0.991 1.375 -0.173; O -1.105 -1.073 1.064; O 1.189 -2.166 0.014; O 1.405 0.540 0.810; O 0.282 -0.324 -1.855; H -0.749 -1.691 1.786; H 0.567 -2.922 -0.149; H 1.772 -2.173 -0.786; H 1.033 -0.914 -2.156; O -0.269 -2.588 3.025; H -0.677 -3.467 2.989; H 0.699 -2.744 2.908; O 2.400 -2.765 2.342; H 2.815 -3.641 2.336; H 2.042 -2.628 1.426; O 2.219 -2.015 -2.473; H 3.201 -1.944 -2.595; H 1.907 -2.885 -2.812; O 3.863 -0.424 1.798; H 3.519 -1.296 2.092; H 3.063 0.015 1.444; O -1.013 -3.255 -4.822; H -1.644 -3.942 -5.084; H -0.355 -3.715 -4.247; O 0.835 -4.314 -3.086; H 0.369 -4.395 -2.215; H 1.221 -5.184 -3.265; O 5.630 -0.567 -0.279; H 4.989 -0.557 0.479; H 6.454 -0.918 0.091; O -2.071 -1.408 -3.045; H -1.265 -0.977 -2.693; H -1.732 -2.065 -3.699; O 4.894 -1.689 -2.654; H 5.384 -2.520 -2.749; H 5.174 -1.323 -1.776; O -0.442 -4.225 -0.669; H -1.333 -3.777 -0.687; H -0.534 -4.997 -0.091; O -2.663 -2.717 -0.701; H -2.523 -2.258 -1.568; H -2.286 -2.098 -0.043; O -0.199 1.761 -3.650; H -0.203 1.349 -4.527; H -0.021 1.019 -3.032"}, {"species": "[MoO(OH)₄]⁻", "spin": "doublet", "spins_tried": ["doublet"], "ωB97M-V_⟨S²⟩": 0.755, "coordination_number": 5, "shape": "distorted square pyramidal", "bonds_to_the_centre": [{"donor": "O", "B3LYP-D4_lengths_Å": [1.706], "ωB97M-V_bond_orders": [1.7]}, {"donor": "OH", "B3LYP-D4_lengths_Å": [1.979, 1.979, 1.979, 1.979], "ωB97M-V_bond_orders": [0.65, 0.65, 0.65, 0.65]}], "ωB97M-V_charges_e": {"Mo": 1.82, "OH, on average": -0.53, "O": -0.7}, "ωB97M-V_spin_on_the_centre": 0.99, "most_positive_proton": {"on": "O", "ωB97M-V_charge_e": 0.385, "B3LYP-D4_bond_length_Å": 0.971}, "ωB97M-V_levels_eV": {"highest filled": -8.489, "lowest empty": 0.633}, "ωB97M-V_dipole_D": 1.46, "ωB97M-V_SMD_solvation_energy_kJ_per_mol": -274.1, "B3LYP-D4_zero_point_energy_kJ_per_mol": 145.7, "symmetry_number": 4, "searched": {"relaxations by the learned potential": 528, "constitutions ranked by DFT": 23, "forms that DFT began to relax": 13}, "B3LYP-D4_harmonic_wavenumbers_cm⁻¹": "95 219 221 222 246 268 269 336 359 363 411 513 548 549 602 767 783 786 792 939 3766 3766 3766 3768", "B3LYP-D4_atoms_Å": "Mo 0.000 0.000 0.000; O 1.758 -0.358 -0.836; O -1.641 -0.905 0.635; O -0.155 1.678 0.267; O 0.825 -0.828 1.598; O -0.708 -0.428 -1.798; H 2.455 -0.536 -0.184; H -2.311 -1.002 -0.060; H 0.168 -1.140 2.241; H -0.027 -0.386 -2.488", "its_clusters_with_outer_waters": [{"hydrogen_bonds_given_to_the_outer_waters": 4, "hydrogen_bonds_taken_from_them": 8, "ωB97M-V_charge_on_them_e": -0.32, "B3LYP-D4_bonds_to_the_centre_Å": {"O": [1.7], "OH": [1.962, 1.981, 1.996, 2.0]}, "ωB97M-V_chemical_potential_less_that_with_no_outer_waters_kJ_per_mol": 2.0}, {"hydrogen_bonds_given_to_the_outer_waters": 4, "hydrogen_bonds_taken_from_them": 8, "ωB97M-V_charge_on_them_e": -0.37, "B3LYP-D4_bonds_to_the_centre_Å": {"O": [1.692], "OH": [1.979, 1.994, 1.995, 1.996]}, "ωB97M-V_chemical_potential_less_that_with_no_outer_waters_kJ_per_mol": -3.8}, {"hydrogen_bonds_given_to_the_outer_waters": 4, "hydrogen_bonds_taken_from_them": 7, "ωB97M-V_charge_on_them_e": -0.32, "B3LYP-D4_bonds_to_the_centre_Å": {"O": [1.696], "OH": [1.966, 1.984, 1.996, 1.997]}, "ωB97M-V_chemical_potential_less_that_with_no_outer_waters_kJ_per_mol": -0.1}], "the_first_cluster's_B3LYP-D4_atoms_Å": "Mo 0.000 0.000 0.000; O 1.951 0.377 -0.229; O -1.253 -1.398 0.634; O -0.879 1.382 -0.456; O 0.450 0.159 1.939; O 0.234 -1.139 -1.580; H 2.309 0.908 0.507; H -1.782 -1.872 -0.050; H -0.227 -0.203 2.546; H 1.047 -1.036 -2.132; O 3.168 1.322 -2.432; H 4.094 1.472 -2.190; H 2.725 1.028 -1.592; O -2.731 -2.921 -1.206; H -3.261 -3.573 -0.723; H -1.904 -3.399 -1.462; O 2.443 -1.222 -3.280; H 3.004 -1.879 -2.808; H 2.846 -0.346 -3.087; O 2.939 -2.113 0.516; H 3.016 -1.933 1.482; H 2.646 -1.244 0.152; O 0.566 -3.552 1.029; H -0.115 -2.847 0.940; H 1.403 -3.091 0.786; O 2.530 -1.289 3.142; H 1.851 -0.714 2.718; H 1.996 -2.026 3.508; O -1.516 -1.450 3.337; H -0.851 -2.120 3.600; H -1.583 -1.551 2.357; O 0.627 -3.290 3.737; H 0.647 -4.119 4.238; H 0.621 -3.546 2.779; O 3.878 -3.151 -1.839; H 4.841 -3.079 -1.921; H 3.676 -2.858 -0.920; O 2.193 2.186 2.068; H 2.699 2.323 2.882; H 1.520 1.489 2.271; O -0.181 -3.795 -1.760; H -0.002 -2.816 -1.753; H 0.104 -4.055 -0.863; O 0.610 3.804 0.395; H 0.052 3.084 0.047; H 1.207 3.345 1.023"}], "run_times": ["a search by a learned potential (OrbMol-v2, with a cheap continuum), with single points by B3LYP-D4 in C-PCM water in PySCF, 3 runs (3 to 13 atoms): 18 to 114 s each on 8 vCPUs (AMD EPYC).", "relaxation of the likeliest forms by B3LYP-D4 in C-PCM water, in PySCF, 6 runs (10 to 13 atoms): 57 to 331 s each on 8 vCPUs (AMD EPYC, Intel Xeon).", "a search by a learned potential (OrbMol-v2, with a cheap continuum), with single points and forces by B3LYP-D4 in C-PCM water in PySCF, 2 runs (13 to 16 atoms): 176 to 222 s each on 8 vCPUs (AMD EPYC).", "relaxation of the likeliest forms by B3LYP-D4 in C-PCM water, in PySCF (3 atoms): 17 s on 4 vCPUs (AMD EPYC).", "vibrations by B3LYP-D4 in C-PCM water, in PySCF, 5 runs (2 to 10 atoms): 5 to 320 s each on 4 vCPUs (AMD EPYC).", "def2-TZVPD single points in PySCF, in four functionals in SMD water, and in ωB97M-V also in C-PCM and a vacuum, 9 runs (2 to 13 atoms): 5 to 314 s each on 4 vCPUs (AMD EPYC).", "vibrations by B3LYP-D4 in C-PCM water, in PySCF (13 atoms): 215 s on 16 vCPUs (AMD EPYC).", "a search for forms with more bound waters by a learned potential (OrbMol-v2, with a cheap continuum), with single points by B3LYP-D4 in C-PCM water in PySCF, 2 runs (13 to 16 atoms): 39 to 40 s each on 8 vCPUs (AMD EPYC).", "a search of outer waters by a learned potential (OrbMol-v2, with a cheap continuum), 7 runs (46 to 49 atoms): 443 to 981 s each on 32 vCPUs (AMD EPYC, Intel Xeon).", "relaxation with outer waters by B3LYP-D4 in C-PCM water, in PySCF, 14 runs (46 to 49 atoms): 554 to 1,652 s each on 16 vCPUs (AMD EPYC, Intel Xeon).", "a search of outer waters by a learned potential (OrbMol-v2, with a cheap continuum), with a closed-shell stand-in for the centre, 7 runs (46 to 49 atoms): 525 to 1,545 s each on 32 vCPUs (AMD EPYC, Intel Xeon).", "def2-TZVPD single points in PySCF, in three functionals in SMD water, 7 runs (46 to 49 atoms): 885 to 1,410 s each on 16 vCPUs (AMD EPYC, Intel Xeon).", "vibrations with outer waters by B3LYP-D4 in C-PCM water, in PySCF, 10 runs (46 atoms): 984 to 1,847 s each on 32 vCPUs (AMD EPYC, Intel Xeon).", "a search by a learned potential (OrbMol-v2, with a cheap continuum and a closed-shell stand-in for the centre), with single points and forces by B3LYP-D4 in C-PCM water in PySCF, 2 runs (13 atoms): 148 to 178 s each on 8 vCPUs (AMD EPYC).", "relaxation by B3LYP-D4 in C-PCM water, in PySCF (2 atoms): 17 s on 4 vCPUs (AMD EPYC)."]}